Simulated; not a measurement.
{"formula": "CuP2O6", "space_group": "C2/c", "property": "magnetic ordering temperature, exchange couplings and magnons", "method": {"name": "r²SCAN+U (U = 3 eV on Cu) fit to collinear orders' energies, with a classical Monte Carlo", "program": "The DFT code and UppASD 6.0.2", "known_error": "Our tests had too few crystals with such spins to give its error."}, "notes": ["The couplings are from the energies of collinear orders, with the relaxed crystal held. 16 runs were made, in cells of up to 36 atoms. The k-meshes have 18 to 36 points.", "The magnons are from linear spin-wave theory without anisotropy.", "Without a U, this fit gave KCuF₃ five times its measured temperature, so with spins on Cu its temperatures may be far too high.", "The Curie–Weiss temperature is much rougher than an ordering temperature, and can have the wrong sign where couplings compete.", "A coupling's neighbours are the number of such pairs that an atom of its first site has, on average.", "With the same couplings, quantum spins S would have mean-field and Curie–Weiss temperatures (S + 1)/S times as large as these classical ones.", "With a U the couplings and magnons may still be too strong. Classical spins order too low, which can hide that in the temperature.", "The remaining notes are on the crystal's structure and ground state.", "A crystal with this formula and space group has been made, but this one began from another, predicted structure, and needn't have the same arrangement of atoms.", "In our tests on ten oxides and oxychlorides of divalent Cu, the gap in r²SCAN with a U missed measured ones by 0.4 eV on average, and was from 1.0 too narrow to 0.4 too wide.", "r²SCAN+U can choose the wrong magnetic order, or give one to a crystal that really has none."], "caution": "Some of these results are doubtful; see the notes after them.", "values": {"neel_temperature_K": null, "mean_field_temperature_K": 3.3, "curie_weiss_temperature_K": -3.0, "model_keeps_the_order": true, "magnon_bandwidth_meV": 1.8, "fastest_magnon_speed_km_per_s": 1.2, "slowest_magnon_speed_km_per_s": 0.05, "mean_spins_with_what_they_induce_μB": {"Cu": 1.0}, "chief_couplings": [{"pair": "Cu–Cu", "distance_Å": 4.66, "neighbours": 2, "spins": "parallel", "J_meV": -0.01}, {"pair": "Cu–Cu", "distance_Å": 4.99, "neighbours": 2, "spins": "opposed", "J_meV": -0.41}, {"pair": "Cu–Cu", "distance_Å": 5.27, "neighbours": 2, "spins": "opposed", "J_meV": 0.0}, {"pair": "Cu–Cu", "distance_Å": 7.02, "neighbours": 2, "spins": "opposed", "J_meV": 0.0}, {"pair": "Cu–Cu", "distance_Å": 7.77, "neighbours": 4, "spins": "parallel", "J_meV": 0.01}]}, "structure": {"cell": {"a": 10.629, "b": 11.348, "c": 4.659, "beta": 112.87}, "sites": [["Cu", "4e", 0, 0.2084, 0.25], ["P", "8f", 0.213, 0.4224, 0.5229], ["O", "8f", 0.1247, 0.3204, 0.5209], ["O", "8f", 0.1364, 0.0897, 0.3183], ["O", "8f", 0.168, 0.4658, 0.1719]], "relaxed_in": "r²SCAN+U (U = 3 eV on Cu)", "starting_structure": "a calculated one from the Alexandria database"}, "ground_state": {"method": "r²SCAN+U", "program": "dft", "energy_above_hull_meV_per_atom": 35, "magnetic_order": "antiferromagnetic"}, "notes_on_the_results": {"notes": ["They are fitted to E = −Σ J e·e over pairs of unit vectors, so a positive J favours parallel spins. There are 7 couplings, out to 7.9 Å, which take in those of longer bonds. Of the couplings, 2 are too small to tell from none, and taken as none. The fit has no separate term for one bond within that reach, at 7.01 Å, so its coupling is either missing or taken in by others. The fit misses the energies by 0.00 meV per spin, where those energies span 0.87 meV per spin.", "All of one atom's couplings add up to: Cu +0.86 meV. In such a sum each counts as positive where it favours this order. In the model, parallel spins lie 0.81 meV per spin above this order, with the structure held.", "In the model this order is stable against every small turn, so no spiral, canting or other order lies lower.", "In a classical Monte Carlo (UppASD) it orders at 0.98 K, against 3.3 K in mean field. In one direction the order has next to no stiffness, so the Monte Carlo's figure depends much on the shape of the sample that was simulated, and isn't given as a value.", "The remaining notes are on the crystal's structure and ground state.", "The crystal lies 35 meV per atom above another structure of this formula, a measured one (COD 1007060) in space group C2/c too but with its atoms arranged differently."]}, "run_times": {"this_property": ["r²SCAN+U single point, 2 runs (18 atoms, 36 k-points, spin-polarised): 19 to 28 s each on 4 vCPUs (AMD EPYC).", "r²SCAN+U single point, 14 runs (36 atoms, spin-polarised): from 11 s to 21 s (both of those: 18 k-points) on 16 vCPUs (AMD EPYC), summing to 3.3 min.", "UppASD, classical Heisenberg Monte Carlo temperature scan with the model's ground state and spin waves (2 spins and 12 couplings per cell, supercells of some thousands of spins): 24 s on 16 vCPUs (Intel Xeon).", "Together these used 62 vCPU-minutes."]}}